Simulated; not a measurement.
{"title": "Diffusion of Zn through RuAl, by Al vacancies", "series": ["Guests in RuAl, on the Al site", "Zn in intermetallic compounds, on a host atom's site"], "method": "Plane-wave PAW DFT in our DFT code, in a neutral periodic cell of the ideal crystal, of fixed size, at 0 K, with no zero-point energy or spin–orbit coupling. The learned potentials PET-MAD-S 1.6 and PET-OMat-S 1.0 proposed starting structures, and give none of the values. r²SCAN relaxed them with quicker settings: a 2×2×2 k-mesh, a smearing of 0.2 eV, coarser grids, larger cores for a host's late metals, and plane waves that fade out around 390 eV. r²SCAN's energies are single points at those structures, on a 5×5×5 mesh (interpolated from a coarser one) with that cutoff at 450 eV and a search for lower electronic and magnetic states, and are extrapolated from a smearing of 0.1 eV to none. PBEsol, RPBE and optB86b-vdW gave single points on the coarse mesh, with spin only where r²SCAN has moments and with those structures stretched to each one's own lattice, and take r²SCAN's correction for the mesh.", "search": "As the barrier was high, each potential led a search of its own. In the one that is kept, the potential found 13 forms and tried 46 paths between them. Over both, r²SCAN made 33 relaxations, screened the saddles that could matter by single points, and made 7 climbing-image elastic bands, from bent starts. No saddle's vibrations were calculated. The search allows one vacancy, within 5.4 Å of the guest, and at most one host atom on a wrong site, so it leaves out clusters of vacancies. This is diffusion through the perfect lattice, while in a real film grain boundaries are often much faster.", "definitions": "The migration barrier is the highest saddle of the lowest path found on which the guest can travel without end, over the defect's lowest form. The pair has to travel as a whole, so the vacancy must also get round the guest, or leave it and come back. A binding energy is positive where the two attract. The activation energies are the highest saddle over the lone guest on its site, with and without the cost of making the vacancy, and hold at low temperature while few guests are paired. But where a vacancy costs less than the binding energy, most guests on these sites are paired in equilibrium, so the one with equilibrium vacancies counts from the pair, and equals the migration barrier. Clusters aren't allowed for. A guest that prefers another sort of site has to pay that difference too. A removed host atom goes to a reservoir at either of two limits. Each is where the host meets that pure element (hexagonal close-packed Ru; face-centred cubic Al) or, if that comes first, where the other element's vacancies cost nothing. Each method has its own limits, which are named as in r²SCAN. These are outer bounds, which ignore antisites, the host's other compounds and any that the guest would form. A relaxation volume is by how much the defect would swell a free crystal, and directions are on the conventional cell's three axes.", "known_errors": "Against measurements, the main method's activation energies with equilibrium vacancies, taken at a pure element's chemical potential or midway between the two and not at these records' narrower limits, were 51% off on average (2.25 eV, and at worst 101% too high, for Mo in MoSi₂) for 10 cases in TiC, ZrC, NbC, NiAl, MoSi₂, TiSi₂, CoSi₂ and TiN, and 9 were too high. That misses our mark for the values. The other functionals erred alike. The cell's size and the search's limits explain a part. The rest, which wasn't tested, is probably that real samples are off stoichiometry, and diffuse by clusters of defects or along boundaries. So diffusion in a real film may be many decades faster. The barrier wasn't checked apart from the other terms. In tests, a final mesh 1.6 times as dense moved 9 barriers by 0.01 eV on average (0.4% of their size, and 0.03 eV at most), and 21 vacancies' formation energies by 0.03 eV on average (1.4% of their size, and 0.13 eV at most). Cells of twice the size moved 14 barriers by 0.09 eV on average (3.0% of their size, and 0.39 eV at most), and 12 vacancies' formation energies by 0.07 eV on average (2.3% of their size, and 0.29 eV at most). VASP in our DFT code's place moved 7 barriers by 0.01 eV on average (0.3% of their size, and 0.02 eV at most), and 4 vacancies' formation energies by 0.01 eV on average (0.3% of their size, and 0.02 eV at most). The search can miss a lower path or form. Of 53 routes that a test searched again, twice as hard and with other potentials, 4 ended with a saddle or a resting form over 0.1 eV lower, and 2 with one that much higher, by up to 23% of the barrier. Binding energies are less sure in proportion. The denser mesh moved 7 of them by 0.03 eV on average (9% of their size, and 0.06 eV at most), and the larger cells moved 10 by 0.04 eV (10%, and 0.14 eV at most).", "doubts": ["Some of these results are doubtful; see the notes after them."], "host": {"name": "RuAl", "structure": "CsCl type", "space_group": "Pm-3m (221)", "r²SCAN lattice constants, Å": [2.983, 2.983, 2.983], "r²SCAN bulk modulus, GPa": 220, "supercell": "108 sites, at least 12.66 Å from their images", "formation energy, eV per atom": {"r²SCAN": -0.71, "PBEsol": -0.63, "RPBE": -0.63, "optB86b-vdW": -0.63}, "r²SCAN mean Bader charges, e": {"Ru": -2.12, "Al": 2.12}, "r²SCAN chemical potentials, in eV from the pure elements'": {"Ru-rich": {"Ru": 0.0, "Al": -1.42}, "Al-rich": {"Ru": -1.42, "Al": 0.0}}}, "values": {"migration barrier, eV": {"r²SCAN": 3.44, "PBEsol": 3.33, "RPBE": 3.04, "optB86b-vdW": 3.11}, "vacancy's formation energy, eV": {"against pure Al": {"r²SCAN": 3.77, "PBEsol": 3.79, "RPBE": 3.54, "optB86b-vdW": 3.7}, "Ru-rich": {"r²SCAN": 2.35, "PBEsol": 2.54, "RPBE": 2.27, "optB86b-vdW": 2.45}, "Al-rich": {"r²SCAN": 3.77, "PBEsol": 3.79, "RPBE": 3.54, "optB86b-vdW": 3.7}}, "activation energy with equilibrium vacancies, eV": {"Ru-rich": {"r²SCAN": 5.56, "PBEsol": 5.65, "RPBE": 5.08, "optB86b-vdW": 5.34}, "Al-rich": {"r²SCAN": 6.98, "PBEsol": 6.91, "RPBE": 6.35, "optB86b-vdW": 6.6}}, "the lone vacancy": "It rebuilds itself, which gains 0.94 eV in r²SCAN with the quicker settings. Empty or shared site: Ru. An atom of Ru stands on a site of Al.", "binding energy of the lowest pair, eV": {"r²SCAN": 0.23, "PBEsol": 0.22, "RPBE": 0.23, "optB86b-vdW": 0.22}, "activation energy at a fixed concentration of vacancies, eV": {"r²SCAN": 3.21, "PBEsol": 3.11, "RPBE": 2.81, "optB86b-vdW": 2.89}, "the path's highest hop that moves the guest": {"in which": "the guest moves 3.0 Å", "its top over the lowest pair, eV": {"r²SCAN": 3.39, "PBEsol": 3.3, "RPBE": 2.95, "optB86b-vdW": 3.08}}, "directions": "That barrier is for travel in all three dimensions.", "agreement": "r²SCAN, PBEsol, RPBE and optB86b-vdW put the migration barrier from 3.04 to 3.44 eV, a spread of 12% of r²SCAN's value."}, "rates": {"about": "Each is log₁₀ of a rate in s⁻¹, as ν exp(−E/kT) with that functional's energy. ν is 6.5 THz, the frequency in a sine-shaped well of the limiting hop's r²SCAN height, length and mass. That leaves out the entropy and the number of equivalent hops, which can add two or more decades, and an error of 0.1 eV is 0.75 decades at 400 °C.", "one pair's passages over the highest saddle": {"100 °C": {"r²SCAN": -33.7, "PBEsol": -32.2, "RPBE": -28.3, "optB86b-vdW": -29.2}, "400 °C": {"r²SCAN": -13.0, "PBEsol": -12.1, "RPBE": -10.0, "optB86b-vdW": -10.5}, "800 °C": {"r²SCAN": -3.4, "PBEsol": -2.8, "RPBE": -1.5, "optB86b-vdW": -1.8}}}, "the lowest form, in r²SCAN": {"form": "The guest is on a site of Al, 0.09 Å from its centre. Empty or shared site: Ru (2.5 Å from the guest). An atom of Ru (4.8 Å from the guest) stands on a site of Al.", "guest's nearest atoms' distances, Å": {"Ru": [2.57, 2.57, 2.57, 2.59, 2.59, 2.59, 2.65], "Al": [2.93, 2.93, 2.93, 3.04, 3.05, 3.05]}, "guest's Bader charge, e": 0.25, "guest's Bader volume, Å³": 12.0, "guest's moment, μB": 0.0, "relaxation volume, Å³": -0.9, "atoms around the guest (x y z from it, Å)": "Ru 1.56 1.44 1.44; Ru -1.44 -1.56 1.44; Ru -1.44 1.44 -1.57; Ru 1.53 -1.53 1.43; Ru -1.43 -1.53 -1.53; Ru 1.53 1.43 -1.53; Ru 1.53 -1.53 -1.53; Al 0.07 -0.07 2.93; Al 0.06 2.93 -0.07; Al -2.93 -0.06 -0.07; Al 3.04 -0.06 -0.06; Al 0.06 -3.04 -0.06; Al 0.06 -0.06 -3.04"}, "the highest saddle, in r²SCAN": {"on a hop in which": "an atom of Al moves 3.15 Å", "that atom's nearest atoms' distances, Å": {"Ru": [2.33, 2.33, 2.34, 2.34]}, "guest's nearest atoms' distances, Å": {"Ru": [2.57, 2.57, 2.57, 2.57, 2.59, 2.59, 2.6, 2.6], "Al": [2.94, 2.96, 3.0, 3.04, 3.04, 3.32]}, "guest's Bader charge, e": 0.27, "guest's Bader volume, Å³": 10.8, "guest's moment, μB": 0.01, "relaxation volume, Å³": 1.6, "atoms around the guest (x y z from it, Å)": "Ru -1.62 1.39 -1.42; Ru -1.63 -1.39 -1.42; Ru 1.47 -1.52 1.46; Ru 1.47 1.52 1.46; Ru 1.48 -1.48 -1.53; Ru 1.48 1.48 -1.53; Ru -1.35 -1.67 1.46; Ru -1.35 1.67 1.46; Al 0.01 0.00 2.94; Al 2.96 0.00 -0.01; Al -0.05 0.00 -3.00; Al 0.03 -3.04 -0.11; Al 0.03 3.04 -0.12; Al -2.98 0.00 1.46"}, "path": {"about": "Energies here are r²SCAN's with the quicker settings, over form A, which is the lowest with the final ones. These hops can be repeated without end, and each round advances the guest by 2.11 Å along [0 1 1] on average.", "forms": {"A": {"energy, eV": 0.0, "form": "The guest is on a site of Al, 0.09 Å from its centre. Empty or shared site: Ru (2.5 Å from the guest). An atom of Ru (4.8 Å from the guest) stands on a site of Al."}, "B": {"energy, eV": 0.01, "form": "The guest is on a site of Al, 0.09 Å from its centre. Empty or shared site: Ru (2.5 Å from the guest). An atom of Ru (3.9 Å from the guest) stands on a site of Al."}, "C": {"energy, eV": 1.13, "form": "The guest is on a site of Al, 0.0 Å from its centre. Empty site: Al (4.2 Å from the guest)."}, "D": {"energy, eV": 1.11, "form": "The guest is on a site of Al, 0.01 Å from its centre. Empty site: Al (3.0 Å from the guest)."}}, "hops": [{"from": "B", "to": "C", "in which": "an atom of Ru moves 2.19 Å", "top, eV": 1.53}, {"from": "C", "to": "D", "in which": "an atom of Al moves 3.15 Å", "top, eV": 3.42}, {"from": "D", "to": "D", "in which": "the guest moves 3.0 Å", "top, eV": 3.4}, {"from": "D", "to": "C", "in which": "an atom of Al moves 3.15 Å", "top, eV": 3.42}, {"from": "C", "to": "B", "in which": "an atom of Ru moves 2.19 Å", "top, eV": 1.53}]}, "notes_on_the_results": {"doubts": ["The final run for the lowest pair fell 0.07 eV into another electronic or magnetic state, and the atoms weren't relaxed again.", "A host atom's hop limits the path, and atoms can take wrong sites well under its top. Cycles with two host atoms on wrong sites weren't tried, so the barrier is an upper bound.", "The final run for the lone vacancy fell 0.07 eV into another electronic or magnetic state, and the atoms weren't relaxed again."]}, "run_times": ["r²SCAN relaxation of the perfect supercell, in our DFT code (108 atoms): 33 s on 16 vCPUs (AMD EPYC).", "r²SCAN single points at the full cutoff, on the fine mesh with a search for lower electronic states, and on the coarse mesh, in our DFT code, 7 runs (107 to 108 atoms): 800 to 3,803 s each on 16 vCPUs (AMD EPYC, Intel Xeon).", "single points in PBEsol, RPBE, optB86b-vdW, in our DFT code, 4 runs (107 to 108 atoms): 70 to 4,658 s each on 8 vCPUs (AMD EPYC, Intel Xeon).", "relaxations of a reference crystal or molecule in each functional, in our DFT code, 8 runs (1 to 2 atoms): 5 to 14 s each on 8 vCPUs (AMD EPYC).", "a search for forms and paths with the learned potential PET-MAD-S 1.6, which only proposes structures (107 atoms): 408 s on 8 vCPUs (AMD EPYC).", "a stretch of the search for the lowest path, which is many r²SCAN relaxations and elastic bands, in our DFT code, 2 runs (107 atoms): 736 to 768 s each on 16 vCPUs (AMD EPYC).", "a search for forms and paths with the learned potential PET-OMat-S 1.0, which only proposes structures (107 atoms): 422 s on 8 vCPUs (Intel Xeon).", "a search for single sites' forms with the learned potential PET-MAD-S 1.6, which only proposes structures, 2 runs (107 to 108 atoms): 34 to 123 s each on 4 vCPUs (AMD EPYC, Intel Xeon).", "r²SCAN relaxations of one site, in our DFT code, 2 runs (107 to 108 atoms): 55 to 65 s each on 8 vCPUs (AMD EPYC)."]}